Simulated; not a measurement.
{"formula": "MgPd3Cu2", "space_group": "P-3m1", "property": "relaxed structure and formation energy", "method": {"name": "r²SCAN", "program": "dft", "known_error": "On alloys and other crystals with few anions or none in our tests, it missed measured formation enthalpies by 0.05 eV per atom and volumes by 1.5% on average. Its competing phases and elements may have used any of our builds. Put on one zero, their energies agreed within 0.13 meV per atom in nine of ten, but about one magnetic run in fifty ended in another state."}, "notes": ["A learned potential took the relaxation's first steps, and DFT finished it. No distortion of lower symmetry was looked for, except any that an order of spins or orbitals brings, so the crystal may be unstable against one.", "The hull is built from a list of measured and predicted phases of these elements, in the same method. Most of those were relaxed by a learned potential and then loosely by DFT, which in a few left the potential's cell as it was.", "In our tests the cohesive energies of 22 transition metals missed by 0.4 eV per atom on average, and a compound carries its elements' errors in proportion.", "The states at the Fermi level are averaged over about 0.1 eV.", "A label such as Pd1 counts that element's sites, in the structure's order.", "The formation energy is relative to hcp Mg, fcc Pd (ferromagnetic in r²SCAN, unlike the real metal; the moments lower that metal by about 10 meV per Pd atom) and fcc Cu.", "Our list of phases has no other structure of this formula, so none was compared."], "values": {"formation_energy_eV_per_atom": -0.376, "energy_above_hull_meV_per_atom": 0, "cohesive_energy_eV_per_atom": 4.01, "band_gap_eV": 0.0, "states_at_fermi_level_per_eV_per_atom": 0.21, "unenhanced_sommerfeld_coefficient_mJ_per_K2_per_mol_of_atoms": 0.49, "density_g_per_cm3": 9.41, "volume_Å3_per_atom": 13.84, "magnetic_order": "none", "dimensions_of_bonding": 3, "is_polar": false, "nearest_neighbours_Å": {"Pd–Cu": 2.57, "Mg–Pd": 2.62}, "neighbours": {"Mg": "8 Pd (2 at 2.62 and 6 at 2.63 Å) and 6 Cu at 3.03 Å", "Pd1": "2 Mg at 2.62 Å, 6 Cu at 2.62 Å and 6 Pd at 3.00 Å", "Pd2": "5 Cu (1 at 2.57, 3 at 2.61 and 1 at 2.66 Å), 3 Mg at 2.63 Å and 6 Pd (3 at 3.00 and 3 at 3.07 Å)", "Cu": "8 Pd at 2.57 to 2.66 Å, 3 Cu at 3.02 Å and 3 Mg at 3.03 Å"}, "lowest_mixture_of_other_formulas": [{"formula": "MgPd4Cu3", "space_group": "P4/mmm", "share_of_atoms": 0.667, "formation_energy_eV_per_atom": -0.315, "structure_is_from": "Alexandria"}, {"formula": "MgPd2Cu", "space_group": "Fm-3m", "share_of_atoms": 0.333, "formation_energy_eV_per_atom": -0.477, "structure_is_by_analogy": true}], "energy_above_that_mixture_meV_per_atom": -7}, "structure": {"cell": {"a": 4.28, "c": 5.235}, "sites": [["Mg", "1a", 0, 0, 0], ["Pd", "1b", 0, 0, 0.5], ["Pd", "2d", "1/3", "2/3", 0.1739], ["Cu", "2d", "1/3", "2/3", 0.6651]], "relaxed_in": "r²SCAN", "before_relaxation": {"source": "a calculated one from the Open Quantum Materials Database", "space_group": "P-3m1", "cell": {"a": 4.322, "c": 5.293}, "sites": [["Mg", "1a", 0, 0, 0], ["Pd", "1b", 0, 0, 0.5], ["Pd", "2d", "1/3", "2/3", 0.173], ["Cu", "2d", "1/3", "2/3", 0.6648]]}}, "notes_on_the_results": {"notes": ["The relaxed crystal is itself among the listed phases, one from OQMD.", "No lower state came from starting with parallel spins.", "Its electrons could fill whole bands, but these overlap the next by at least 1.62 eV."]}, "run_times": {"relaxation_and_ground_state": ["The learned potential PET-MAD, first guess at the structure, which DFT may not use (6 atoms): 11 s on 4 vCPUs (AMD EPYC).", "r²SCAN single point, 5 runs (6 atoms): from 6 s (448 k-points, light settings) to 12 s (1,152 k-points) on 4 vCPUs (AMD EPYC), summing to 42 s.", "r²SCAN relaxation (6 atoms, 525 k-points, 5 steps): 13 s on 4 vCPUs (AMD EPYC).", "r²SCAN relaxation (6 atoms, 1,152 k-points, 4 steps): 8 s on 16 vCPUs (AMD EPYC).", "r²SCAN single point with band energies (6 atoms, 486 k-points, bands at 250 k-points): 18 s on 4 vCPUs (AMD EPYC).", "Together these used 7.7 vCPU-minutes."]}}